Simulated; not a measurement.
{"fragment": "Cu(P(CH3)3)(acac)", "formula": "CuPC8H16O2", "abbreviations": {"acac": "acetylacetonate, C5H7O2"}, "face": "θ-CuAl₂(001)", "about": "Part of a network of reactions for the thermal atomic layer deposition of CuAl2 on itself. The slab was cut from the crystal at rev-vdW-DF2's lattice (a = 6.044, c = 4.870 Å), and is 7.1 Å thick, with its lowest 55% of atoms held and Al outermost. In rev-vdW-DF2 it had the lowest surface energy of 29 endings of 9 low-index faces that aren't polar, each in its smallest cell, at chemical potentials midway between those of the film's equilibria with its two neighbouring solids. In rev-vdW-DF2's tests of this slab with Cl, CO and an adatom, a finer k-mesh than the energies' moved an energy of adsorption by up to 0.07 eV (5.8%), a wider cell (where the site was the same) by 0.02 eV (1.8%), and more held layers by 0.10 eV (8.0%), where the percentages are of those energies' mean size. The film is taken to be this form of the crystal, though it may grow in another, or be amorphous.", "method": "Plane-wave PAW DFT. rev-vdW-DF2 made the structures and vibrations, from starts that learned potentials proposed, and r²SCAN+rVV10, optB88-vdW and RPBE are single points on those structures. optB88-vdW is close kin to rev-vdW-DF2, so their agreement shows little, and RPBE has no dispersion, so it binds large fragments too weakly. A star marks what is adsorbed. Each fragment is alone in its cell on a clean face, where a film that grows is crowded and rough. Energies are electronic, with no zero-point energy unless they say so. The slab is Al80Cu30, with its lowest 60 atoms held, in a cell of 1.83 nm² by 25 Å, with a dipole correction. Its k-mesh is 2×2 shifted for structures and 3×3 for energies, which are extrapolated from a Gaussian smearing of 0.2 eV. Each energy had a search for lower electronic states. rev-vdW-DF2's also tested for a magnet, and the other methods have spin only where it found one. Free molecules and solids were relaxed in rev-vdW-DF2 too, in cells and meshes of their own, and each method has one cutoff for them and the slab. Atoms count as bonded within 1.22 times the sum of their covalent radii plus 0.1 Å, and hollows of different stacking aren't told apart. Wavenumbers are with the slab held still, so by the reduced mass the stretch of a bond to one of its atoms is too low, by up to about half where that atom is much the lighter.", "search": "The learned potential PET-MAD relaxed 112 starts, which were made by bringing the free molecule down onto the face, and as that could put its centre on the slab, 72 more that were docked. It then tried 96 changes to the lowest. Another learned potential relaxed 144 more starts. DFT relaxed 2 of the proposed structures.", "known_errors": ["Against 9 binding energies of H, O and small molecules on Ru, Rh and Ir, derived from measurements, the mean absolute error was 0.33 eV (29% of the mean size) in rev-vdW-DF2, 0.49 (43%) in r²SCAN+rVV10, 0.33 (29%) in optB88-vdW and 0.29 (25%) in RPBE. In rev-vdW-DF2, all of them were too strong. RPBE's error is mostly that of NH₃ and two alkanes, which it binds too weakly or not at all. In rev-vdW-DF2, 7 differences between them of over 0.2 eV (0.61 on average) were 25% off, and 100% had the right sign. So rev-vdW-DF2 missed our pass mark (0.2 eV and 25%, with differences under 50% off and 85% right in sign). Trends between faces are barely tested. No measured case had a halogen, a precursor or a large ligand, or was on Mo or a compound.", "In all 26 whole reactions that were checked against tabulated enthalpies (of metal halides, carbonyls and RuO₄), all four methods put the way from the gaseous precursor to the film too far uphill, by a mean 1.6 to 1.9 eV a molecule (47% to 57% of the mean size). Their spread doesn't show this error, and how it's shared among the steps is unknown.", "A random 75 early fragments were searched again, about three times as hard and from another seed. In rev-vdW-DF2 that found a state over 0.1 eV lower (3% of a mean formation energy) in 6 of them, by at most 0.8 eV. The larger ones among them had had about 50 to 65 starts on PET-MAD, where later ones have 112."], "first_starts_that_became_something_else_on_PET-MAD": {"Cu(P(CH3)3)* + acac*": 3}, "adsorption_energy_eV": {"reaction": "Cu(P(CH3)3)(acac)(g) → Cu(P(CH3)3)(acac)*", "rev-vdW-DF2": -3.72, "r²SCAN+rVV10": -3.98, "optB88-vdW": -3.98, "RPBE": -1.76, "range": "2.22 eV, 66% of their mean size (0.26 eV without RPBE)", "signs": "agree"}, "formation_energy_eV": {"reaction": "Cu(solid) + 8 CH4(g) + 2 H2O(g) + PH3(g) → Cu(P(CH3)3)(acac)* + 11.5 H2(g)", "rev-vdW-DF2": 3.29, "r²SCAN+rVV10": 3.92, "optB88-vdW": 2.84, "RPBE": 6.35, "range": "3.51 eV, 86% of their mean size (1.08 eV without RPBE)", "signs": "agree"}, "desorption": {"about": "Whole, by detailed balance with an ideal gas, assuming that every collision sticks with no barrier, on 15 sites a nm². It may react sooner. The adsorbate's atoms vibrate harmonically on a rigid slab, with imaginary modes and those under 50 cm⁻¹ raised to that, which understates the entropy of what is loosely bound.", "°C": [200, 300, 400], "rev-vdW-DF2_zero_point_change_on_adsorbing_eV": -0.01, "free_energy_of_adsorption_at_10_Pa_eV": {"rev-vdW-DF2": [-2.12, -1.78, -1.45], "r²SCAN+rVV10": [-2.37, -2.04, -1.71], "optB88-vdW": [-2.38, -2.05, -1.72], "RPBE": [-0.16, 0.18, 0.51]}, "log10_rate_constant_per_s": {"rev-vdW-DF2": [-18.8, -12.0, -7.2], "r²SCAN+rVV10": [-21.6, -14.2, -9.1], "optB88-vdW": [-21.6, -14.3, -9.2], "RPBE": [2.0, 5.2, 7.4], "range": [23.6, 19.5, 16.6], "range_without_RPBE": [2.8, 2.3, 2.0]}}, "in_rev-vdW-DF2": {"bonded": "Cu to 3 Al; O to 1 Al; C to 1 Al; O to 2 Al", "bonds_to_the_slab_Å": {"Cu1–Al(s)": [2.42, 2.45, 2.58], "O7–Al(s)": [1.84], "C10–Al(s)": [2.08], "O15–Al(s)": [1.86, 1.89]}, "own_bonds_Å": {"C2–C6": 1.5, "C6–O7": 1.37, "C6–C8": 1.35, "C8–C10": 1.48, "C10–C11": 1.52, "C10–O15": 1.52, "Cu1–P20": 2.25, "C16–P20": 1.83, "P20–C21": 1.83, "P20–C25": 1.84}, "bader_charge_e": -2.99, "bader_charges_e": {"Cu1": -0.7, "C2": 0.03, "C6": 0.49, "O7": -1.32, "C8": -0.07, "C10": -0.18, "C11": 0.02, "O15": -1.42, "C16": -0.53, "P20": 1.55, "C21": -0.54, "C25": -0.52}, "work_function_eV": {"clean": 4.06, "with_it": 3.27}, "largest_move_of_a_slab_atom_Å": 0.68, "wavenumbers_cm-1": "32 41 60 69 82 94 115 118 142 149 161 163 172 195 200 206 214 224 235 244 255 257 266 280 325 335 412 479 514 530 588 645 667 703 709 716 768 771 820 824 878 930 932 932 936 988 1007 1019 1056 1152 1182 1263 1267 1287 1300 1343 1353 1391 1394 1404 1407 1409 1411 1417 1420 1423 1428 1632 2872 2896 2928 2938 2943 2953 2953 2992 3007 3017 3017 3024 3026 3035 3046 3067", "poses_and_their_eV_above_it_on_the_structures_mesh": [["Cu to 3 Al; O to 1 Al; C to 1 Al; O to 2 Al", 0.0], ["Cu to 4 Al and 1 Cu; C to 1 Al; O to 2 Al; O to 1 Al", 0.1]], "structure_Å": "Cu1 0.00 0.00 1.83; C2 -2.22 -0.97 3.95; H3 -2.13 0.01 3.44; H4 -3.17 -1.00 4.49; H5 -1.40 -1.04 4.69; C6 -2.13 -2.08 2.95; O7 -1.02 -2.02 2.15; C8 -3.08 -3.03 2.84; H9 -3.93 -2.96 3.53; C10 -3.16 -4.19 1.93; C11 -3.52 -5.45 2.70; H12 -4.48 -5.31 3.22; H13 -3.62 -6.33 2.05; H14 -2.75 -5.67 3.46; O15 -1.84 -4.45 1.23; C16 1.78 -1.38 4.40; H17 2.35 -1.95 3.65; H18 2.39 -1.24 5.30; H19 0.87 -1.95 4.64; P20 1.31 0.23 3.65; C21 2.93 1.03 3.38; H22 3.51 1.07 4.32; H23 3.50 0.47 2.63; H24 2.78 2.05 3.00; C25 0.66 1.20 5.06; H26 0.47 2.23 4.72; H27 -0.29 0.78 5.42; H28 1.38 1.22 5.89; Al(s) 0.49 2.01 0.29; Al(s) -1.58 0.04 -0.04; Al(s) 1.18 -0.92 -0.06; Al(s) -1.07 -2.88 0.51; Al(s) -4.34 -3.66 0.29; Al(s) -2.01 -5.71 -0.14"}, "run_times": ["a search for a fragment's poses with the learned potential PET-MAD (138 atoms): 2,880 s on 16 vCPUs (AMD EPYC).", "relaxations with a learned potential, and not DFT (138 atoms): 61 s on one shared H100.", "rev-vdW-DF2 relaxation of a slab, 3 runs (110 to 138 atoms): 31 to 489 s each on 16 vCPUs (AMD EPYC).", "rev-vdW-DF2 single point on a slab, with a search for lower electronic states, 3 runs (110 to 138 atoms): 31 to 241 s each on 16 vCPUs (AMD EPYC).", "r²SCAN+rVV10 single point on a slab, with a search for lower electronic states, 2 runs (110 to 138 atoms): 165 to 418 s each on 16 vCPUs (AMD EPYC, Intel Xeon).", "optB88-vdW single point on a slab, with a search for lower electronic states, 2 runs (110 to 138 atoms): 66 to 204 s each on 16 vCPUs (AMD EPYC, Intel Xeon).", "RPBE single point on a slab, with a search for lower electronic states, 2 runs (110 to 138 atoms): 41 to 101 s each on 16 vCPUs (AMD EPYC, Intel Xeon).", "rev-vdW-DF2 force constants of an adsorbate by finite differences in the DFT code, 5 runs (138 atoms): 763 to 1,307 s each on 16 vCPUs (AMD EPYC, Intel Xeon)."]}